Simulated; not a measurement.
{"formula": "MgNbRu2", "space_group": "P4/mmm", "property": "Mössbauer parameters", "of": {"nucleus": "99Ru"}, "method": {"name": "r²SCAN", "program": "dft", "known_error": "In our tests its isomer shifts missed 11 measured ones by 0.06 mm/s on average, of a range of 1.9."}, "notes": ["The parameters are for atoms at rest. Velocities are for the γ ray of 89.4 keV. The coupling is eQVzz, for the excited level's tabulated quadrupole moment Q of +231 mb (Stone, IAEA, INDC(NDS)-0833, 2021).", "The isomer shift is against Ru metal, from the density at the nucleus by a straight line that is fitted to the measured shifts of 11 sites. Four of those are complex ions, which we calculated in salts of our own choice. We haven't compared this nucleus's calculated couplings with measured ones."], "structure": {"cell": {"a": 3.136, "c": 6.247}, "sites": [["Mg", "1a", 0, 0, 0], ["Nb", "1b", 0, 0, 0.5], ["Ru", "2h", 0.5, 0.5, 0.2606]], "relaxed_in": "r²SCAN", "starting_structure": "a calculated one from the Open Quantum Materials Database"}, "values": {"sites": {"Ru": {"isomer_shift_mm_per_s": -0.17, "quadrupole_coupling_mm_per_s": -0.3, "Vzz_1e21_V_per_m2": -3.9, "asymmetry": 0, "Vzz_axis": "along c (towards a neighbouring Ru)"}}}, "ground_state": {"method": "r²SCAN", "program": "dft", "energy_above_hull_meV_per_atom": 0, "magnetic_order": "none"}, "notes_on_the_results": {"notes": ["By Löwdin's projections, Ru's d orbitals hold 7.60 electrons, and dxy + dx²−y² − (dxz + dyz)/2 − dz² is −0.06, with z along the axis of Vzz. These counts move charge from anions to cations, so they compare only between sites with like neighbours, and to about 0.03 electron. A positive imbalance makes Vzz more positive, but uneven p orbitals, which aren't counted, often outweigh it."]}, "run_times": {"this_property": ["r²SCAN single point with electric field gradients (4 atoms, 16,250 k-points): 15 s on 16 vCPUs (AMD EPYC).", "r²SCAN single point with electric field gradients (4 atoms, 6,084 k-points): 34 s on 4 vCPUs (Intel Xeon).", "r²SCAN single point (4 atoms, 3,388 k-points): 17 s on 4 vCPUs (AMD EPYC).", "Together these used 7.4 vCPU-minutes."]}}